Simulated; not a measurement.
{"formula": "CH8GaN", "space_group": "C2/c", "property": "band gap", "method": {"name": "HSE06, without phonons or spin–orbit coupling, but for the values that name the coupling", "program": "dft", "known_error": "In our tests on crystals of molecules or rare-gas atoms, HSE06's gap was 2 to 4.6 eV narrower than our G₀W₀'s and 3.8 narrower than one measured band gap, though 0.3 above one edge of absorption."}, "values": {"band_gap_eV": 6.42, "gap_type": "direct", "valence_top_at": "Γ", "conduction_bottom_at": "Γ", "least_direct_gap_eV": 6.42, "band_gap_with_spin_orbit_eV": 6.41}, "structure": {"cell": {"a": 18.355, "b": 4.831, "c": 12.082, "beta": 129.73}, "sites": [["N", "8f", 0.1115, 0.1419, 0.1913], ["H", "8f", 0.0471, 0.0478, 0.1376], ["H", "8f", 0.052, 0.1779, 0.9072], ["H", "8f", 0.0777, 0.4832, 0.2588], ["H", "8f", 0.0881, 0.3538, 0.5489], ["H", "8f", 0.126, 0.1962, 0.3793], ["H", "8f", 0.1603, -0.0147, 0.2369], ["H", "8f", 0.2002, 0.4093, 0.3677], ["H", "8f", 0.2274, 0.3096, 0.1253], ["Ga", "8f", 0.1198, 0.3442, 0.0517], ["C", "8f", 0.13, 0.3174, 0.3071]], "relaxed_in": "r²SCAN+rVV10", "starting_structure": "a measured one from the Crystallography Open Database"}, "ground_state": {"method": "r²SCAN+rVV10", "program": "dft", "energy_above_hull_meV_per_atom": 110, "band_gap_eV": 5.58, "magnetic_order": "none"}, "notes_on_the_results": {"notes": ["The gap with spin–orbit coupling is HSE06's, less the 0.01 eV that the coupling takes from the gap in r²SCAN on this structure.", "The remaining notes are on the crystal's structure and ground state.", "Its volume ends 7% smaller than in the measured structure from which it began. The calculation leaves out thermal and zero-point expansion."]}, "run_times": {"this_property": ["HSE06 single point with band energies (44 atoms, 24 k-points, bands at 6 k-points): 25 s on 16 vCPUs (AMD EPYC).", "r²SCAN single point (44 atoms, 24 k-points): 11 s on 4 vCPUs (AMD EPYC).", "r²SCAN single point (44 atoms, 96 k-points): 10 s on 16 vCPUs (AMD EPYC).", "r²SCAN single point with band energies, 2 runs (44 atoms, 24 k-points): 7 s (bands at 74 k-points) and 7 s (bands at 5 k-points) on 16 vCPUs (AMD EPYC).", "r²SCAN+SOC single point with band energies (44 atoms, 24 k-points, with a search for the band edges over many further k-points): 16 s on 16 vCPUs (AMD EPYC).", "Together these used 18 vCPU-minutes.", "Of these, the runs added for a study of the band edges with spin–orbit coupling (methods run: r²SCAN, r²SCAN+SOC) used 11 vCPU-minutes.", "A calculation may also rest on runs that weren't added for it."]}}